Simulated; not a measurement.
{"formula": "ZnInCrS4", "space_group": "Imma", "property": "Bader charges", "method": {"name": "r²SCAN, with Bader's analysis of the density", "program": "our DFT code", "known_error": "In our tests on over 100 crystals, our DFT code's and VASP's mean charges of an element differed by 0.01 e in the median, and by about 0.3 e at most, in perchlorates, where our DFT code's match a calculation with all the electrons."}, "notes": ["A Bader charge is not an oxidation state: in a salt it's usually smaller, and in an alloy it also counts how the atoms share the space.", "Our own script averages the atoms' charges, and gives any maximum of the density on a bond between two like atoms of a non-metal or metalloid to those atoms.", "The remaining notes are on the crystal's structure and ground state.", "r²SCAN can choose the wrong magnetic order, or give one to a crystal that really has none."], "caution": "The crystal's structure or ground state is in some doubt; see the notes after the results.", "values": {"mean_charges_e": {"Zn": 0.99, "In": 1.47, "Cr": 1.44, "S": -0.98}, "mean_basin_volumes_Å3": {"Zn": 14.0, "In": 14.3, "Cr": 9.9, "S": 24.9}}, "structure": {"cell": {"a": 7.253, "b": 7.317, "c": 10.391}, "sites": [["Zn", "4e", 0, 0.25, 0.6232], ["In", "4a", 0, 0, 0], ["Cr", "4c", 0.25, 0.25, 0.25], ["S", "8h", 0, 0.0231, 0.2511], ["S", "8i", 0.2478, 0.25, 0.0164]], "relaxed_in": "r²SCAN", "starting_structure": "a calculated one from the Alexandria database"}, "ground_state": {"method": "r²SCAN", "program": "our DFT code", "energy_above_hull_meV_per_atom": 28, "magnetic_order": "antiferromagnetic"}, "notes_on_the_results": {"notes": ["The remaining notes are on the crystal's structure and ground state.", "Without a U, the gap in r²SCAN of a compound with moments on an open d shell can be several times too narrow."]}, "run_times": {"this_property": ["Our DFT code, r²SCAN single point with Bader charges (28 atoms, 72 k-points, spin-polarised): 43 s on 16 vCPUs (AMD EPYC)."]}}